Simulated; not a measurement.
{"formula": "Ca3Ru2O7", "space_group": "P2/c", "property": "Mössbauer parameters", "of": {"nucleus": "99Ru"}, "method": {"name": "r²SCAN", "program": "dft", "known_error": "In our tests its isomer shifts missed 11 measured ones by 0.06 mm/s on average, of a range of 1.9."}, "notes": ["The parameters are for atoms at rest. Velocities are for the γ ray of 89.4 keV. The coupling is eQVzz, for the excited level's tabulated quadrupole moment Q of +231 mb (Stone, IAEA, INDC(NDS)-0833, 2021).", "The hyperfine field rests on the calculated magnetic order, leaves out its orbital and dipolar parts, which can be as large, and isn't given as a value. In our tests on two oxides, with parallel spins, it was 0.9 and 2.9 times the measured one.", "The isomer shift is against Ru metal, from the density at the nucleus by a straight line that is fitted to the measured shifts of 11 sites. Four of those are complex ions, which we calculated in salts of our own choice. We haven't compared this nucleus's calculated couplings with measured ones.", "The gradients are those of the magnetic state, whose order, uneven filling of the orbitals or slight distortion can give a site a gradient or an asymmetry that the structure's symmetry forbids.", "The gradient at Ru depends on how its open d shell is filled, which spin–orbit coupling, left out here, can change. In our tests on four salts of Fe with nearly degenerate d orbitals, the splittings were mostly 1.6 to 3 times too large.", "The remaining notes are on the crystal's structure and ground state.", "Without a U, r²SCAN can turn an insulating oxide or halide with moments into a metal.", "r²SCAN can give a metal moments that are too large, or that the real one lacks, and can choose the wrong order."], "caution": "The crystal's structure or ground state is in some doubt; see the notes after the results.", "structure": {"cell": {"a": 10.275, "b": 5.452, "c": 5.358, "beta": 103.96}, "sites": [["Ca", "2e", 0, 0.2413, 0.25], ["Ca", "4g", 0.3766, 0.2716, 0.4616], ["Ru", "4g", 0.1964, 0.2477, 0.848], ["O", "2e", 0, 0.8137, 0.25], ["O", "4g", 0.1734, 0.446, 0.5294], ["O", "4g", 0.2172, 0.0574, 0.1667], ["O", "4g", 0.3957, 0.2914, 0.9315]], "relaxed_in": "r²SCAN", "starting_structure": "a guess, made by putting other elements into another crystal's structure, and relaxing or resizing it with learned potentials"}, "values": {"sites": {"Ru": {"isomer_shift_mm_per_s": -0.27, "quadrupole_coupling_mm_per_s": 0.18, "Vzz_1e21_V_per_m2": 2.32, "asymmetry": 0.61, "Vzz_axis": "at 23° to its shortest bond (to O)", "contact_hyperfine_field_T": null}}}, "ground_state": {"method": "r²SCAN", "program": "dft", "energy_above_hull_meV_per_atom": 30, "magnetic_order": "ferromagnetic", "kind_of_order_is_decided_in_this_method": false}, "notes_on_the_results": {"notes": ["At Ru the calculation gives a contact hyperfine field of −29.3 T, counted as positive along the crystal's net spin moment.", "By Löwdin's projections, Ru's d orbitals hold 6.25 electrons, and dxy + dx²−y² − (dxz + dyz)/2 − dz² is +0.06, with z along the axis of Vzz. These counts move charge from anions to cations, so they compare only between sites with like neighbours, and to about 0.03 electron. A positive imbalance makes Vzz more positive, but uneven p orbitals, which aren't counted, often outweigh it.", "The remaining notes are on the crystal's structure and ground state.", "The crystal's relaxation began in space group Ccce with 24 atoms in the primitive cell, and didn't keep that symmetry.", "Another structure of this formula, one from the Materials Project in space group Cmc2_1, lies 23 meV per atom below the crystal.", "The magnetic order is undecided, since an order that lay near or below parallel spins in rougher runs has no final run on this structure.", "The ground state leaves out spin–orbit coupling, which is strong on Ru, and can change or remove the moments, and with them the order and any gap."]}, "run_times": {"this_property": ["r²SCAN single point with electric field gradients, 2 runs (48 atoms, spin-polarised): 3.2 min (96 k-points) and 7.5 min (192 k-points) on 16 vCPUs (Intel Xeon).", "r²SCAN single point (48 atoms, 160 k-points, spin-polarised): 5.2 min on 16 vCPUs (Intel Xeon).", "Together these used 4.2 vCPU-hours."]}}